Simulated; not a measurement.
{"formula": "Fe2B2O5", "space_group": "P-1", "property": "formation and cohesive energy", "units": {"formation energy": "eV per atom", "cohesive energy": "eV per atom"}, "notes": ["These energies are for 0 K, without zero-point motion, and without spin–orbit coupling unless their method names it.", "The starting structure is a calculated one from the Materials Project, with 18 atoms in the primitive cell.", "The ground states with a U are in r²SCAN+U (U = 2.5 eV on Fe) and PBE+U (U = 3.5 eV on Fe).", "Each ground state has the lowest of a few collinear magnetic orders, which needn't be the real crystal's.", "A method without structure_from relaxed the crystal itself. Its time sums all of its runs on this crystal, with any search of magnetic orders. A method with structure_from starts from that ground state, whose runs its time leaves out, and so does one with relaxed_again_from, which then relaxes the crystal by its own method. Runs on elements and free atoms, which many crystals share, are mostly left out too. Machines differ, so like runs' times can differ severalfold. K-points are counted before symmetry."], "caution": "Some of these results are doubtful; see the notes after them.", "calculated": {"the local density approximation": [{"method": "LDA", "program": "our DFT code", "notes": ["Its PAW files were made for PBE, and in tests two programs' LDA formation energies typically differed by 0.01 eV per atom, and by 0.02 in oxides."], "values": {"formation energy": -1.88}, "magnetic_order": "antiferromagnetic", "vCPU_hours": 3.5, "longest_run": "Our DFT code, LDA single point with band energies (36 atoms, 300 k-points, bands at 227 k-points, spin-polarised): 63 s on 16 vCPUs (AMD EPYC)"}], "GGAs": [{"method": "BLYP", "program": "our DFT code", "notes": ["The ground state's runs didn't search the filling of the open d or f shell, so a state of lower energy, perhaps with a gap, may have been missed."], "values": {"formation energy": -1.836}, "magnetic_order": "antiferromagnetic", "vCPU_hours": 6.1, "longest_run": "Our DFT code, BLYP relaxation (72 atoms, 72 k-points, spin-polarised, 11 steps): 3.0 min on 16 vCPUs (AMD EPYC)"}, {"method": "PBE", "program": "VASP 6.6.1", "values": {"formation energy": -1.693}, "magnetic_order": "antiferromagnetic"}, {"method": "PBE", "program": "our DFT code", "values": {"formation energy": -1.693}, "magnetic_order": "antiferromagnetic", "vCPU_hours": 2.4, "longest_run": "Our DFT code, PBE single point with band energies (36 atoms, 120 k-points, bands at 201 k-points, spin-polarised): 57 s on 16 vCPUs (AMD EPYC)"}, {"method": "PBEsol", "program": "our DFT code", "values": {"formation energy": -1.717}, "magnetic_order": "antiferromagnetic", "vCPU_hours": 2.7, "longest_run": "Our DFT code, PBEsol single point with band energies (36 atoms, 132 k-points, bands at 227 k-points, spin-polarised): 65 s on 16 vCPUs (AMD EPYC)", "notes_on_the_results": {"notes": ["Its formation energy is from hcp Fe (space group P6_3/mmc, antiferromagnetic in PBEsol, unlike the real metal; PBEsol puts this form 37 meV per atom lower than bcc Fe), α-rhombohedral B (space group R-3m) and O₂ molecules."]}}, {"method": "PBEsol", "program": "VASP 6.6.1", "values": {"formation energy": -1.72}, "magnetic_order": "antiferromagnetic", "notes_on_the_results": {"notes": ["Its formation energy is from hcp Fe (space group P6_3/mmc, antiferromagnetic in PBEsol, unlike the real metal; PBEsol puts this form 36 meV per atom lower than bcc Fe), α-rhombohedral B (space group R-3m) and O₂ molecules."]}}, {"method": "revPBE", "program": "our DFT code", "values": {"formation energy": -1.586}, "magnetic_order": "antiferromagnetic", "vCPU_hours": 2.9, "longest_run": "Our DFT code, revPBE relaxation (18 atoms, 216 k-points, spin-polarised, 14 steps): 77 s on 16 vCPUs (Intel Xeon)"}, {"method": "RPBE", "program": "our DFT code", "values": {"formation energy": -1.586}, "magnetic_order": "antiferromagnetic", "vCPU_hours": 3.4, "longest_run": "Our DFT code, RPBE relaxation (18 atoms, 216 k-points, spin-polarised, 17 steps): 60 s on 16 vCPUs (AMD EPYC)"}], "GGAs with dispersion forces": [{"method": "BEEF-vdW", "program": "VASP 6.6.1", "values": {"formation energy": -1.739}, "magnetic_order": "antiferromagnetic"}, {"method": "optB88-vdW", "program": "VASP 6.6.1", "values": {"formation energy": -1.911}, "magnetic_order": "antiferromagnetic"}, {"method": "PBE+D3", "program": "our DFT code", "caution": "Some of these results are doubtful; see the notes after them.", "values": {"formation energy": -1.745}, "magnetic_order": "antiferromagnetic", "vCPU_hours": 2.6, "longest_run": "Our DFT code, PBE+D3 relaxation (18 atoms, 216 k-points, spin-polarised, 14 steps): 84 s on 16 vCPUs (AMD EPYC)"}, {"method": "rev-vdW-DF2", "program": "VASP 6.6.1", "values": {"formation energy": -1.818}, "magnetic_order": "antiferromagnetic"}, {"method": "revPBE+D3", "program": "our DFT code", "caution": "Some of these results are doubtful; see the notes after them.", "values": {"formation energy": -1.691}, "magnetic_order": "antiferromagnetic", "vCPU_hours": 3.1, "longest_run": "Our DFT code, revPBE+D3 relaxation (18 atoms, 240 k-points, spin-polarised, 16 steps): 69 s on 16 vCPUs (AMD EPYC)"}, {"method": "rVV10", "program": "VASP 6.6.1", "values": {"formation energy": -1.838}, "magnetic_order": "antiferromagnetic"}, {"method": "vdW-DF-cx", "program": "VASP 6.6.1", "values": {"formation energy": -1.765}, "magnetic_order": "antiferromagnetic"}, {"method": "vdW-DF2", "program": "VASP 6.6.1", "values": {"formation energy": -1.995}, "magnetic_order": "antiferromagnetic"}, {"method": "vdW-DF3-opt2", "program": "VASP 6.6.1", "values": {"formation energy": -1.843}, "magnetic_order": "antiferromagnetic"}], "meta-GGAs": [{"method": "LAK", "program": "VASP 6.6.1", "values": {"formation energy": -2.055}, "magnetic_order": "antiferromagnetic"}, {"method": "MS2", "program": "VASP 6.6.1", "values": {"formation energy": -1.815}, "magnetic_order": "antiferromagnetic"}, {"method": "revTPSS", "program": "VASP 6.6.1", "notes": ["In our tests this functional took one or more elements, which it isn't run on, to energies that seem too low by over 0.1 eV per atom. A compound could do the same."], "values": {"formation energy": -1.679}, "magnetic_order": "antiferromagnetic"}, {"method": "r²SCAN", "program": "our DFT code", "values": {"formation energy": -1.992, "cohesive energy": 5.98}, "magnetic_order": "antiferromagnetic", "vCPU_hours": 3.2, "H100_GPU_hours": 0.0035, "longest_run": "Our DFT code, r²SCAN single point (36 atoms, 120 k-points, spin-polarised): 2.0 min on 4 vCPUs (Intel Xeon 6975P-C)"}, {"method": "r²SCAN", "program": "VASP 6.6.1", "values": {"formation energy": -1.995, "cohesive energy": 5.96}, "magnetic_order": "antiferromagnetic"}, {"method": "r²SCAN+D3", "program": "our DFT code", "caution": "Some of these results are doubtful; see the notes after them.", "values": {"formation energy": -2.019}, "magnetic_order": "antiferromagnetic", "vCPU_hours": 3.7, "longest_run": "Our DFT code, r²SCAN+D3 single point with band energies (36 atoms, 120 k-points, bands at 227 k-points, spin-polarised): 3.3 min on 16 vCPUs (Intel Xeon)"}, {"method": "r²SCAN+D4", "program": "our DFT code", "values": {"formation energy": -2.029}, "magnetic_order": "antiferromagnetic", "vCPU_hours": 3.4, "longest_run": "Our DFT code, r²SCAN+D4 single point with band energies (36 atoms, 120 k-points, bands at 227 k-points, spin-polarised): 68 s on 16 vCPUs (AMD EPYC)"}, {"method": "r²SCAN+rVV10", "program": "our DFT code", "values": {"formation energy": -2.021, "cohesive energy": 6.1}, "magnetic_order": "antiferromagnetic", "vCPU_hours": 3.6, "longest_run": "Our DFT code, r²SCAN+rVV10 single point (36 atoms, 120 k-points, spin-polarised): 98 s on 16 vCPUs (Intel Xeon)"}], "functionals with a Hubbard U": [{"method": "PBE+U", "program": "our DFT code", "is_fitted_to_such_measurements": true, "notes": ["The reference energies of O₂, F₂, Cl₂ and each metal with a U, and most values of U, were fitted to measured formation enthalpies, which may have included this crystal's."], "values": {"formation energy": -2.212}, "magnetic_order": "antiferromagnetic", "vCPU_hours": 2.2, "longest_run": "Our DFT code, PBE+U search for the lowest filling of the orbitals (18 atoms, 20 k-points, spin-polarised, light settings): 61 s on 4 vCPUs (AMD EPYC)"}, {"method": "r²SCAN+U", "program": "our DFT code", "is_fitted_to_such_measurements": true, "notes": ["The reference energies of O₂, F₂, Cl₂ and each metal with a U, and most values of U, were fitted to measured formation enthalpies, which may have included this crystal's."], "values": {"formation energy": -2.164}, "magnetic_order": "antiferromagnetic", "vCPU_hours": 2.6, "H100_GPU_hours": 0.0027, "longest_run": "Our DFT code, r²SCAN+U search for the lowest filling of the orbitals (18 atoms, 20 k-points, spin-polarised, light settings): 3.7 min on 4 vCPUs (Intel Xeon 6975P-C)"}], "hybrid functionals": [{"method": "B3LYP", "program": "our DFT code", "values": {"formation energy": -2.222}, "magnetic_order": "antiferromagnetic", "vCPU_hours": 20, "H100_GPU_hours": 0.0035, "longest_run": "Our DFT code, B3LYP single point (36 atoms, 32 k-points, spin-polarised): 17 min on 32 vCPUs (AMD EPYC)"}, {"method": "HSE06", "program": "our DFT code", "values": {"formation energy": -2.12}, "magnetic_order": "antiferromagnetic", "vCPU_hours": 25, "H100_GPU_hours": 0.0045, "longest_run": "Our DFT code, HSE06 single point (36 atoms, 32 k-points, spin-polarised): 26 min on 32 vCPUs (Intel Xeon)"}, {"method": "HSE06+D3", "program": "our DFT code", "caution": "Some of these results are doubtful; see the notes after them.", "values": {"formation energy": -2.164}, "magnetic_order": "antiferromagnetic", "vCPU_hours": 15, "longest_run": "Our DFT code, HSE06+D3 single point (36 atoms, 32 k-points, spin-polarised): 8.2 min on 32 vCPUs (AMD EPYC)"}, {"method": "HSEsol", "program": "our DFT code", "values": {"formation energy": -2.142}, "magnetic_order": "antiferromagnetic", "vCPU_hours": 83, "H100_GPU_hours": 0.0035, "longest_run": "Our DFT code, HSEsol relaxation (36 atoms, 32 k-points, spin-polarised, 8 steps): 86 min on 32 vCPUs (AMD EPYC)"}, {"method": "PBE0", "program": "our DFT code", "values": {"formation energy": -2.126}, "magnetic_order": "antiferromagnetic", "vCPU_hours": 18, "H100_GPU_hours": 0.0035, "longest_run": "Our DFT code, PBE0 single point (36 atoms, 32 k-points, spin-polarised): 9.3 min on 32 vCPUs (AMD EPYC)"}, {"method": "r²SCAN0", "program": "our DFT code", "values": {"formation energy": -2.323}, "magnetic_order": "antiferromagnetic", "vCPU_hours": 20, "H100_GPU_hours": 0.0035, "longest_run": "Our DFT code, r²SCAN0 single point (36 atoms, 32 k-points, spin-polarised): 13 min on 32 vCPUs (AMD EPYC)"}, {"method": "r²SCANh", "program": "our DFT code", "values": {"formation energy": -2.131}, "magnetic_order": "antiferromagnetic", "vCPU_hours": 20, "H100_GPU_hours": 0.0035, "longest_run": "Our DFT code, r²SCANh single point (36 atoms, 32 k-points, spin-polarised): 14 min on 32 vCPUs (Intel Xeon)"}]}, "without_a_value": [{"methods": ["SCAN in VASP"], "why": "Our set-up doesn't run it."}, {"methods": ["AM05 in VASP"], "why": "It ran, and gave no value of this that we count. Its report says: Elemental O couldn't be calculated in AM05, so there is no formation energy."}, {"methods": ["optB86b-vdW in VASP"], "why": "It ran, and gave no value of this that we count. Its report says: Elemental Fe couldn't be calculated in optB86b-vdW, so there is no formation energy."}, {"methods": ["r²SCAN in ABINIT"], "why": "It gave no result. It was stopped before it finished."}, {"methods": ["r²SCAN-L in VASP"], "why": "Our set-up doesn't run it."}, {"methods": ["OFR2 in VASP"], "why": "Our set-up doesn't run it."}], "notes_on_the_results": {"notes_on_several_methods": [{"methods": ["PBE+D3", "revPBE+D3", "r²SCAN+D3", "HSE06+D3"], "note": "D3's coefficients change steeply with this crystal's size, which may have given it a false cell, energy, modulus or magnetic order."}]}}